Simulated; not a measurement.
{"formula": "La8Ge3Te4S", "space_group": "R-3m", "property": "optical response and colour of a metal", "method": {"name": "r²SCAN+rVV10", "program": "dft", "known_error": "In our tests on 21 metals, its reflectance near 633 nm missed the measured one by 4 percentage points in the median, but by 19 to 28 in copper, TiN and AuAl₂, and in an earlier test by 38 in VN."}, "notes": ["The spectrum is that of independent particles, without local fields or spin–orbit coupling. The free electrons' damping isn't calculated, but taken as 0.1 eV. The transitions between bands are smeared by 0.1 eV, and their lifetimes, which would smooth peaks and dips, are left out.", "A reflectance is a flat surface's at normal incidence, and the colour is that of its mirror reflection in daylight. They and ε are means over polarisations. The film is free-standing and has that mean ε, and the sunlight is AM1.5G. The sphere is far smaller than the wavelength, and a value for a range is a mean over photon energy.", "r²SCAN+rVV10 misplaces the f levels of La, so the transitions from or to them are unreliable.", "The lowest plasmon is taken as the first energy at which ε₁ rises through zero with an ε₂ under 2, or under 5 if that zero is sharp. The strongest peak of energy loss can lie far higher."], "values": {"unscreened_plasma_energy_of_free_electrons_eV": 2.9, "least_unscreened_plasma_energy_over_polarisations_eV": 2.76, "polarisation_of_plasmon_and_onset": "none, as they are those of the mean ε", "lowest_plasmon_eV": 0.8, "interband_onset_eV": null, "width_of_clear_window_above_plasmon_eV": 0.0, "reflectance_percent": {"450 nm": 31, "550 nm": 30, "633 nm": 30, "650 nm": 30}, "permittivity_at_633_nm": {"ε1": 6.0, "ε2": 7.1}, "interband_ε2": {"0.5 eV": 2.4, "0.75 eV": 1.3, "1 eV": 3.6, "1.25 eV": 8.4, "1.5 eV": 8.9, "2 eV": 7.0, "3 eV": 7.9, "5 eV": 8.7}, "colour_CIELAB": {"L*": 62, "a*": 0, "b*": -1, "C*": 1}, "sunlight_absorbed_by_an_opaque_piece_percent": 66, "daylight_through_a_10_nm_film_percent": 49, "width_of_hyperbolic_range_eV": 0.0, "absorption_of_a_small_sphere_in_water_um2_per_um3": {"400 to 700 nm": 13, "700 to 1350 nm": 6.5}, "mean_interband_ε2_from_800_to_2500_nm": 4.9}, "structure": {"cell": {"a": 8.877, "c": 22.302}, "sites": [["La", "6c", 0, 0, 0.2421], ["La", "18h", 0.1656, 0.8344, 0.0923], ["Ge", "9d", 0.5, 0, 0.5], ["Te", "3a", 0, 0, 0], ["Te", "9e", 0.5, 0, 0], ["S", "3b", 0, 0, 0.5]], "relaxed_in": "r²SCAN+rVV10", "starting_structure": "a calculated one from the Alexandria database"}, "ground_state": {"method": "r²SCAN+rVV10", "program": "dft", "energy_above_hull_meV_per_atom": 2, "magnetic_order": "none"}, "notes_on_the_results": {"notes": ["The free electrons' plasma energy is 2.90 eV (3.0 across c and 2.8 along c). With the transitions between bands, the lowest plasmon lies at 0.80 eV, where the mean ε₁ rises through zero and ε₂, with the free electrons' part, is 3.1. With such a loss a zero counts only if its width is under a fifth of its energy, and this one's width is 0.14 eV, which depends on the assumed damping. By axis, the lowest plasmons are: 0.81 eV across c and 0.77 eV along c.", "Up to 8 eV, the mean ε₂ of the transitions between bands has local peaks of 8.9 at 1.5 eV and 10 at 4.6 eV. It is already over 1 at 0.3 eV, the lowest energy that is looked at, so no onset is given. It is over 1 at the plasmon, so no clear window, in which it would stay under 1, opens there.", "At 633 nm, depending on the polarisation, it reflects 29% across c and 33% along c, a contrast of 5 points by the unrounded values.", "Between 0.5 and 5 eV, a small sphere of it in water absorbs with its most prominent peak at 0.73 eV, where its cross-section for each volume is 21 μm² per μm³ and ε is −1.9 + 2.7i for the polarisation that absorbs most. By 5 eV that cross-section has risen further, to 45. The sphere's plasmon needs ε₁ near −3.5 and a small ε₂.", "From 5.20 eV to 5.67 eV, ε₁ is negative for one polarisation and positive for another, and that is the widest of several such stretches. But to count as hyperbolic it has to be larger in size than ε₂ in both, and no such range is 0.05 eV wide. Within that stretch it comes nearest at 5.40 eV, where ε is 1.4 + 8.4i across c and −0.88 + 7.9i along c."]}, "run_times": {"this_property": ["r²SCAN+rVV10 single point with independent-particle optics (16 atoms, 5×5×5 k-mesh, 334 bands, k·p interpolation between the k-points): 78 s on 16 vCPUs (AMD EPYC)."]}}